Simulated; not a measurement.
{"property": "core-level binding energies and their shifts (XPS)", "surface": "bare W(110)", "species": "TiBr4 (titanium tetrabromide), after a reaction on the surface. It is split into Br2Ti (bonded to the surface's W) and 2 × Br (bonded to the surface's W). Within the adsorbate 2 Br–Ti bonds opened.", "structure_from": "r²SCAN+rVV10 in our DFT code relaxed it, after a search with a learned potential. That search was for the whole adsorbate and met this product on the way, so other products may lie lower, and the barrier to it wasn't calculated. In that functional it lies at -4.73 eV from the clean slab and the free adsorbate.", "series": ["Core levels of the products of the adsorption of compounds of Ti on bare W(110), changing the ligands", "Core levels of the products of the adsorption of the compounds MBr4 on bare W(110), changing the central atom M", "Core levels of the products of the adsorption of TiBr4 on the close-packed faces of bare metals, changing the metal", "Core levels of the products of the adsorption of TiBr4 on the metals, nitrides and oxides that meet in selective deposition, changing the surface"], "slab": "The slab was cut from the bulk crystal, with 4 atomic layers. The lowest 2 are held at the bulk's places. Here its cell has 64 W, Ti and 4 Br in all, on 1.13 nm², which makes 0.88 of the added species per nm².", "definition": "A binding energy is the energy that takes one electron out of that atom's core shell, with the other electrons relaxed and the nuclei held, as in the main line of an X-ray photoelectron spectrum (XPS). It counts from the Fermi level. For a shift from a gas, the clean face's work function is added. A shift is this line less the other, so that a positive one is a higher binding energy. Its initial-state part is the change in the depth of the shell's Kohn–Sham level without a hole, and its final-state part is the rest, which is negative where the hole is better screened. Satellites, multiplets and vibrations are left out.", "method": "Plane-wave PAW DFT in VASP 6.6.1, in r²SCAN, RPBE and PBEsol, all on that one structure, with a cutoff of 450 eV, real-space projectors, Gaussian smearing of 0.15 eV, a Γ-centred 3×3 mesh, and the Coulomb kernel cut off across the vacuum. The PAW files are W_sv_GW, Ti_sv and Br_GW. Each energy is the difference of two self-consistent total energies, with and without the hole (ΔSCF). The hole is spherical and has no spin, and the rest of the core is frozen. The runs have no spin. The electron goes to the Fermi level. Our own classical correction, for a charge and its mirror image with the calculated dipole, takes out the repulsion of the hole's periodic images. Charges are Bader's, from critic2, and count the hole's own. They're only a rough guide to a shift, since a hole makes its atom's basin swell, and the border between two atoms of one element moves easily. So a species' gain of Bader electrons overstates what the hole draws from the slab, most of all where its atom is bonded to the surface. A bond here is a distance within about 0.4 Å of the sum of two covalent radii.", "scale": "The calculation gives only differences, so each functional is made to match one measured line of each element, which no shift depends on: Ti 2p3/2 at 453.8 eV from the Fermi level in titanium (as given by the X-Ray Data Booklet); Br 3d5/2 at 77.36 eV in HBr gas (as given by Beach, 1985); W 4f7/2 at 31.4 eV from the Fermi level in tungsten (as given by the X-Ray Data Booklet).", "known_errors": "Our lab check was on faces of metals, clean and with atoms or small molecules. r²SCAN missed 19 measured shifts of the substrate's own top atoms by 0.07 eV on average, or 20% of their mean size (RPBE by 0.06 eV and PBEsol by 0.06 eV), and by 0.1 at most, and had the right sign in 15 of the 15 of 0.2 eV or more. It missed 34 binding energies by 0.20 eV on average, or 0.05% (RPBE by 0.26 eV and PBEsol by 0.27 eV), and by 0.7 at most. In a change of those from one species or surface to another it missed by 0.29 eV, or 23% of the changes' mean size. That met our own marks. It had no case like this one, with such a species on this sort of substrate, so these values' errors may be larger. A transition metal's own line in a compound is less sure: r²SCAN missed 6 measured shifts of Ti, Cr, Fe and Co between gases by 0.45 eV on average, or 18% (HSE06 by 0.30 eV). The scale of Ti is set in a metallic crystal, and carries over to other materials less well. On such scales r²SCAN's binding energies of gases were off from measurements by -0.1 to +0.1 eV for Sn, -1.2 to -0.3 eV for Ti, -1.1 to -0.3 eV for Cr, +0.3 to +0.4 eV for Fe and +0.2 to +0.9 eV for Co (at most 0.3%), and no other element was tested. A distance between such a line and another element's has that error too, and shifts between like compounds should be surer. On the molecules by which we chose the PAW files, r²SCAN's shifts differed on average from those of all-electron PySCF, whose whole core relaxes, by 0.09 eV for Ti (3%; 3 molecules; 0.10 eV in the final-state part alone), 0.08 eV for Br (3%; 4 molecules; 0.01 eV in the final-state part alone) and 0.07 eV for W (1%; 4 molecules; 0.03 eV in the final-state part alone). In tests on Al, Cu or Ru, a line moved by 0.02 eV on average and 0.07 at most with the holes twice as far apart, at the same coverage (6 holes, in PBEsol); by 0.01 eV on average and 0.02 at most with a finer k-mesh (6 holes, in PBEsol); by 0.04 eV on average and 0.14 at most with a cutoff of 600 eV and exact projectors (6 holes, in r²SCAN). At the top of a tall species the holes' distance moved one by 0.11 eV. No thicker slab of a metal was tested. No shift of a surface species from a free molecule was checked against measurements, and such a one also has the error of the face's vacuum level. The lines are for this coverage, and include the field of the species in the other cells. In three PBEsol tests outside metals, a quarter of the coverage moved a line by 0.14 to 0.37 eV, or 14 to 27% of the species' change to the vacuum level. A line also depends on its structure: bonds 0.02 Å shorter moved one molecule's Hf 4f by 0.22 eV.", "substrate": {"about": "Its own lines are of a hole in a supercell of 64 atoms of the bulk crystal, at the slab's calculated lattice. The scales' crystals have lattices of their own, so even a pure metal's line can differ a little from the one that sets its scale.", "binding_energy_eV": {"W 4f7/2": {"r²SCAN": 31.39, "RPBE": 31.39, "PBEsol": 31.39}}, "clean_face's_work_function_eV": {"r²SCAN": 4.92, "RPBE": 4.68, "PBEsol": 4.92}, "work_function_with_the_species_in_r²SCAN_eV": 4.29}, "lines": [{"line": "Ti 2p3/2", "atom": "Ti1", "which_is": "Ti in Br2Ti, bonded to 2 Br, and to 4 W of the surface", "atoms_like_it_with_itself": 1, "bond_lengths_ang": {"Br": [2.5, 2.5], "surface W": [2.64, 2.64, 2.98, 2.98]}, "height_over_the_clean_face's_outermost_heavy_atom_ang": 2.1, "doubt": "So cases with and without spin compare poorly.", "binding_energy_eV": {"RPBE": 454.15, "PBEsol": 454.15}, "shifts": [{"from": "free TiBr4's Ti bonded to 4 Br", "eV": {"RPBE": -4.91, "PBEsol": -4.69}, "initial-state_part_in_r²SCAN_eV": -1.88, "final-state_part_in_r²SCAN_eV": -3.18}], "in_r²SCAN": {"bader_charge_without_and_with_the_hole_e": [1.28, 0.9], "species'_gain_of_bader_electrons_with_the_hole": 1.29, "correction_for_the_hole's_images_already_included_eV": 0.0}}, {"line": "Br 3d5/2", "atom": "Br2", "which_is": "Br, bonded to 3 W of the surface", "atoms_like_it_with_itself": 2, "bond_lengths_ang": {"surface W": [2.66, 2.73, 2.74]}, "height_over_the_clean_face's_outermost_heavy_atom_ang": 2.1, "binding_energy_eV": {"r²SCAN": 69.93, "RPBE": 69.98, "PBEsol": 69.97}, "shifts": [{"from": "free TiBr4's Br bonded to Ti", "eV": {"r²SCAN": -1.2, "RPBE": -1.28, "PBEsol": -1.16}, "initial-state_part_in_r²SCAN_eV": 1.35, "final-state_part_in_r²SCAN_eV": -2.55}], "in_r²SCAN": {"bader_charge_without_and_with_the_hole_e": [-0.56, -0.09], "species'_gain_of_bader_electrons_with_the_hole": 0.61, "correction_for_the_hole's_images_already_included_eV": 0.0}}, {"line": "Br 3d5/2", "atom": "Br3", "which_is": "Br in Br2Ti, bonded to Ti, and to W of the surface", "atoms_like_it_with_itself": 2, "bond_lengths_ang": {"Ti": [2.5], "surface W": [2.72]}, "height_over_the_clean_face's_outermost_heavy_atom_ang": 2.8, "binding_energy_eV": {"r²SCAN": 69.31, "RPBE": 69.39, "PBEsol": 69.37}, "shifts": [{"from": "free TiBr4's Br bonded to Ti", "eV": {"r²SCAN": -1.81, "RPBE": -1.88, "PBEsol": -1.76}, "initial-state_part_in_r²SCAN_eV": 0.36, "final-state_part_in_r²SCAN_eV": -2.17}], "in_r²SCAN": {"bader_charge_without_and_with_the_hole_e": [-0.6, -0.05], "species'_gain_of_bader_electrons_with_the_hole": 0.65, "correction_for_the_hole's_images_already_included_eV": -0.02}}, {"line": "W 4f7/2", "atom": "W4", "which_is": "surface W bonded to 10 W, and to Ti and Br of the species", "atoms_like_it_with_itself": 4, "bond_lengths_ang": {"W": "2.70 to 3.20", "species Ti": [2.64], "species Br": [2.74]}, "height_over_the_clean_face's_outermost_heavy_atom_ang": 0.0, "binding_energy_eV": {"r²SCAN": 31.08, "RPBE": 31.11, "PBEsol": 31.12}, "shifts": [{"from": "the substrate's own line", "eV": {"r²SCAN": -0.31, "RPBE": -0.28, "PBEsol": -0.27}, "initial-state_part_in_r²SCAN_eV": -0.22, "final-state_part_in_r²SCAN_eV": -0.09}], "in_r²SCAN": {"bader_charge_without_and_with_the_hole_e": [-0.05, -0.64], "range_of_the_like_atoms'_initial-state_shifts_from_this_one_eV": [0.0, 0.3], "correction_for_the_hole's_images_already_included_eV": 0.0}}, {"line": "W 4f7/2", "atom": "W5", "which_is": "surface W bonded to 10 W, and to Br of the species", "atoms_like_it_with_itself": 4, "bond_lengths_ang": {"W": "2.68 to 3.21", "species Br": [2.66]}, "height_over_the_clean_face's_outermost_heavy_atom_ang": 0.0, "binding_energy_eV": {"r²SCAN": 31.19, "RPBE": 31.2, "PBEsol": 31.22}, "shifts": [{"from": "the substrate's own line", "eV": {"r²SCAN": -0.2, "RPBE": -0.19, "PBEsol": -0.17}, "initial-state_part_in_r²SCAN_eV": -0.06, "final-state_part_in_r²SCAN_eV": -0.14}], "in_r²SCAN": {"bader_charge_without_and_with_the_hole_e": [0.08, -0.49], "correction_for_the_hole's_images_already_included_eV": 0.0}}], "agreement_of_the_functionals": {"shifts_whose_sign_they_agree_on": 5, "shifts_whose_sign_they_disagree_on": 0, "their_mean_span": "0.14 eV, or 8% of the shifts' mean size"}, "clean_face's_top_atoms'_binding_energies_in_r²SCAN_eV": ["W bonded to 10 W, 0.0 Å deep: 31.16", "W bonded to 14 W, 2.2 Å deep: 31.40"], "structure": {"about": "In Å, with z along the outward normal. The atoms with lines are numbered, and the rest of the species and the slab's nearest atoms follow.", "cell_ang": [[10.951, 0.0, 0.0], [-3.65, 10.325, 0.0], [0.0, 0.0, 20.0]], "atoms": ["Ti1 0.00 0.00 0.00", "Br2 -1.28 -2.99 0.01", "Br3 -1.96 1.37 0.71", "W4 0.94 1.30 -2.11", "W5 -0.05 3.92 -2.09", "Br 1.29 2.99 0.01", "Br 1.96 -1.37 0.71", "W -0.94 -1.29 -2.11", "W 0.05 -3.92 -2.09", "W -0.91 6.46 -2.12", "W 0.91 5.17 -4.27", "W -0.90 2.58 -4.26", "W 1.84 2.60 -4.29", "W 1.83 -1.25 -2.00", "W -2.74 3.86 -2.12", "W 0.00 0.00 -4.29", "W -1.83 1.26 -2.00", "W 2.76 3.86 -2.11", "W -2.76 -3.86 -2.11", "W 3.70 1.27 -2.12", "W -1.83 5.16 -4.27", "W 2.73 0.01 -4.27", "W 1.83 6.48 -2.12"]}, "run_times": ["the ground state of a slab in VASP, in PBEsol and then RPBE and then r²SCAN (69 atoms): 2,327 s on 16 vCPUs (Intel Xeon).", "a core hole of a slab in VASP, in PBEsol and then RPBE and then r²SCAN, 5 runs (69 atoms): 3,909 to 6,809 s each on 16 vCPUs (AMD EPYC, Intel Xeon)."]}